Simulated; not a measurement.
{"formula": "V3Rh4Cu", "space_group": "Pmma", "property": "altermagnetism and spin splitting", "method": {"name": "r²SCAN", "program": "dft", "known_error": "Its classing of a given order agreed with a second analysis for all 137 antiferromagnets in our tests, so it is as sure as the calculated order and structure."}, "notes": ["The remaining notes are on the crystal's structure and ground state.", "r²SCAN can give a metal moments that are too large, or that the real one lacks, and can choose the wrong order."], "values": {"is_altermagnet": false, "largest_spin_moment_within_a_sphere_μB": 1.25}, "structure": {"cell": {"a": 8.596, "b": 5.51, "c": 4.478}, "sites": [["V", "2a", 0, 0, 0], ["V", "2e", 0.25, 0, 0.3707], ["V", "2f", 0.25, 0.5, 0.3541], ["Rh", "4h", 0, 0.2488, 0.5], ["Rh", "4k", 0.25, 0.2547, 0.8742], ["Cu", "2b", 0, 0.5, 0]], "relaxed_in": "r²SCAN", "starting_structure": "a calculated one from the Alexandria database"}, "ground_state": {"method": "r²SCAN", "program": "dft", "energy_above_hull_meV_per_atom": 39, "magnetic_order": "antiferromagnetic"}, "notes_on_the_results": {"notes": ["In the calculated order, spins are parallel out to 4.45 Å, and opposed in all of the V2–V2 pairs at 4.48 Å and in all at 5.43 Å. That leaves out the V atoms with smaller moments. An element's sites are numbered as they come in the structure. The real crystal's pattern can be another.", "It isn't an altermagnet, since a translation takes one spin's atoms to the other's, which makes the two spins' bands the same at every k-point. None of the orders that were searched is one."]}}